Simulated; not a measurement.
{"material": "HfO2 with Ce on 6.25% of the cation sites, stress-free", "series": ["Fluorite oxides with 2 Ce on cation sites, in a cell of 32 formula units, stress-free: the host changes", "HfO2 with 2 X on cation sites, in a cell of 32 formula units, stress-free: the element X changes", "HfO2 with n Ce on cation sites, in a cell of 32 formula units, stress-free: the number n changes", "HfO2 with 2 Ce on cation sites, in a cell of 32 formula units, stress-free: the dopants' arrangement changes"], "method": "Plane-wave PAW DFT in our DFT code, with static nuclei, in a neutral periodic cell of 32 formula units, Hf30Ce2O64. Structures were searched with the learned potential PET-MAD, which also proposed the steps, and relaxed on r²SCAN+rVV10's forces at the k-point (¼, ¼, ¼). Values in r²SCAN, PBEsol and LDA are each relaxed again in that functional, on its own lattice, and HSE06's are single points on the r²SCAN+rVV10 structures. Energies, gaps and charges are taken on four k-points that include Γ, after a search for lower electronic states, which also tries spin in the main method, and in the others if the gap is narrow. A gap is between the last filled and the first empty level there, a defect's included. The smooth cutoff is centred at 570 eV, or 510 eV in HSE06. The cell's edges are free and its angles held, but for the monoclinic phase's own. The polar phase's long axis is a, its polar and spacer layers alternate along b, and its polar axis is c. Space groups are those of the pure oxides. Each phase was tested for a plateau by relaxing its atoms further, towards 0.001 eV/Å, and then its cell if they moved, and any fall of over 0.5 meV per formula unit was kept. The cations are in one fixed quasi-random arrangement. Coordinations are Hoppe's effective ones, with their weighted bond lengths. The search for the tetragonal phase leans against forms in which Hf and Zr lose their eighth bond, and of two searches for a sevenfold phase, one that keeps it whole is preferred to one that half collapses. Two cells' levels are lined up by the mean electrostatic potential at their O atoms. There is no vibrational, surface or interface energy.", "known_errors": ["The checks against measurements give mean differences, for r²SCAN+rVV10 unless another method is named. Our marks were set beforehand. A value's is in brackets, and changes between compositions or stresses have to be within 50% of their size, with 80% going the right way.", "The polar phase's lattice constants, against measured ones of HfO2 with Ce, Y or Zr and of ZrO2: 0.6% off on 16 values (mark 1%). This met our marks.", "The HSE06 gap, against a film of Hf0.5Zr0.5O2: 6% too high on 1 value (mark 10%). This met our marks.", "The tetragonal phase's energy over the monoclinic's at 0 K, against the heats of that change in hot HfO2 and ZrO2: 28% too high on 2 values (mark 30%); the change is 98% off. This missed our marks.", "Whether the dopants with which one lab found a high remanent polarisation (Y, La, Sr, Ba, Nd, Sm and Er) favour polar over monoclinic HfO2, at 6.25%, more than those with a low one (Al, Ga, In, Mg, Co and Ni): 42 of 42 pairs go the right way. This met our marks. The order within either group wasn't tested.", "Which way HfO2's phases move with more Y, Sr, Ba, Mg or Ce, against experiment: 5 of 6 go the right way. This met our marks. The wrong one is Mg's.", "Other dopants weren't checked, nor the effects of vacancies or strain.", "VASP's r²SCAN+rVV10 differs by 6% on 23 energies (of 36 meV per formula unit on average).", "In undoped crystals, on 33 energies (of 47 meV per formula unit on average), the differences from the RPA are 6% for r²SCAN+rVV10, 33% for r²SCAN, 13% for PBEsol, 35% for LDA and 50% for HSE06.", "A doped cell's stress-free phases are searched twice, the second time harder. So a lower form may remain.", "Another quasi-random arrangement of the dopants changed 84 energies between phases by 24% on average, and 28 meV per formula unit at most."], "energy_over_the_polar_phase_meV_per_formula_unit": {"monoclinic (P2₁/c)": {"r²SCAN+rVV10": -27.7, "r²SCAN": -45.6, "PBEsol": -45.4, "LDA": -32.8, "HSE06": -56.1, "methods_agree_on_the_sign": "yes"}, "antipolar orthorhombic (Pbca)": {"r²SCAN+rVV10": -14.9, "r²SCAN": -11.1, "PBEsol": -12.1, "LDA": -13.9, "HSE06": -9.1, "methods_agree_on_the_sign": "yes"}, "tetragonal (P4₂/nmc)": {"r²SCAN+rVV10": 67.2, "r²SCAN": 69.7, "PBEsol": 60.2, "LDA": 50.8, "HSE06": 64.2, "methods_agree_on_the_sign": "yes"}, "non-polar orthorhombic (Pbcn)": {"r²SCAN+rVV10": 66.1, "r²SCAN": 22.8, "PBEsol": 63.3, "LDA": 119.9, "HSE06": -0.7, "methods_agree_on_the_sign": "too close to tell"}}, "lowest_of_these": {"r²SCAN+rVV10": "monoclinic", "r²SCAN": "monoclinic", "PBEsol": "monoclinic", "LDA": "monoclinic", "HSE06": "monoclinic"}, "r²SCAN+rVV10_over_the_polar_phase_in_two_other_quasi_random_arrangements_searched_once_meV_per_formula_unit": [{"monoclinic": -29.1, "antipolar": -16.6, "tetragonal": 70.5, "Pbcn": 69.4}, {"monoclinic": -28.3, "antipolar": -15.3, "tetragonal": 66.7, "Pbcn": 67.9}], "changes": {"from": "HfO2, stress-free", "the monoclinic (P2₁/c) phase's energy over the polar phase's, in meV per formula unit": {"r²SCAN+rVV10": 16.5, "r²SCAN": 16.1, "PBEsol": 15.4, "LDA": 16.8, "HSE06": 13.2, "methods_agree_on_the_sign": "yes"}, "the antipolar orthorhombic (Pbca) phase's energy over the polar phase's, in meV per formula unit": {"r²SCAN+rVV10": 4.9, "r²SCAN": 4.9, "PBEsol": 4.6, "LDA": 4.7, "HSE06": 4.3, "methods_agree_on_the_sign": "yes"}, "the tetragonal (P4₂/nmc) phase's energy over the polar phase's, in meV per formula unit": {"r²SCAN+rVV10": -14.1, "r²SCAN": -13.0, "PBEsol": -15.1, "LDA": -17.5, "HSE06": -13.0, "methods_agree_on_the_sign": "yes"}, "the non-polar orthorhombic (Pbcn) phase's energy over the polar phase's, in meV per formula unit": {"r²SCAN+rVV10": 0.2, "r²SCAN": 2.4, "PBEsol": 0.7, "LDA": -3.1, "HSE06": 3.4, "methods_agree_on_the_sign": "no"}, "the polar phase's gap, in eV": {"r²SCAN+rVV10": -2.59, "r²SCAN": -2.64, "PBEsol": -2.28, "LDA": -2.21, "HSE06": -2.12, "methods_agree_on_the_sign": "yes"}, "the polar phase's last filled and first empty levels, in eV": {"HSE06": [0.01, -2.11]}}, "phases": {"polar orthorhombic (Pca2₁)": {"search": "PET-MAD relaxed 51 starts, of which 51 kept this phase, and r²SCAN+rVV10 refined 2.", "r²SCAN+rVV10": {"a_b_c_A": [5.252, 5.046, 5.073], "volume_per_cation_site_A3": 33.61, "by_element": {"Ce": {"coordination": 6.7, "bond_A": 2.26, "bader_charge_e": 2.41}, "Hf": {"coordination": 6.8, "bond_A": 2.134, "bader_charge_e": 2.73}, "O": {"coordination": 3.4, "bond_A": 2.138, "bader_charge_e": -1.36}}, "mean_anion_shifts_from_fluorite_A": {"tetragonal_along_a": 0.348, "polar_along_c": 0.28, "antipolar_along_c": 0.282}, "rms_shift_from_the_pure_phase_A": 0.07}, "r²SCAN": {"a_b_c_A": [5.268, 5.058, 5.089]}, "PBEsol": {"a_b_c_A": [5.247, 5.045, 5.071]}, "LDA": {"a_b_c_A": [5.2, 5.006, 5.027]}, "gap_eV": {"r²SCAN+rVV10": 2.39, "r²SCAN": 2.34, "PBEsol": 2.1, "LDA": 2.16, "HSE06": 4.02}}, "monoclinic (P2₁/c)": {"search": "PET-MAD relaxed 51 starts, of which 51 kept this phase, and r²SCAN+rVV10 refined 2.", "r²SCAN+rVV10": {"a_b_c_A": [5.288, 5.121, 5.206], "angles_deg": [90.0, 90.0, 99.1], "volume_per_cation_site_A3": 34.8, "by_element": {"Ce": {"coordination": 6.7, "bond_A": 2.246, "bader_charge_e": 2.41}, "Hf": {"coordination": 6.7, "bond_A": 2.129, "bader_charge_e": 2.72}, "O": {"coordination": 3.4, "bond_A": 2.136, "bader_charge_e": -1.35}}}, "r²SCAN": {"a_b_c_A": [5.325, 5.145, 5.202], "angles_deg": [90.0, 90.0, 99.3]}, "PBEsol": {"a_b_c_A": [5.298, 5.128, 5.197], "angles_deg": [90.0, 90.0, 99.5]}, "LDA": {"a_b_c_A": [5.238, 5.079, 5.163], "angles_deg": [90.0, 90.0, 99.4]}, "gap_eV": {"r²SCAN+rVV10": 2.45, "r²SCAN": 2.4, "PBEsol": 2.17, "LDA": 2.24, "HSE06": 4.08}, "last_filled_and_first_empty_levels'_shifts_from_the_polar_phase_eV": {"HSE06": [0.03, 0.08]}}, "antipolar orthorhombic (Pbca)": {"search": "PET-MAD relaxed 51 starts, of which 51 kept this phase, and r²SCAN+rVV10 refined 2.", "r²SCAN+rVV10": {"a_b_c_A": [5.239, 5.022, 5.075], "volume_per_cation_site_A3": 33.38, "by_element": {"Ce": {"coordination": 6.8, "bond_A": 2.26, "bader_charge_e": 2.41}, "Hf": {"coordination": 6.9, "bond_A": 2.137, "bader_charge_e": 2.73}, "O": {"coordination": 3.4, "bond_A": 2.14, "bader_charge_e": -1.36}}}, "r²SCAN": {"a_b_c_A": [5.248, 5.037, 5.091]}, "PBEsol": {"a_b_c_A": [5.235, 5.022, 5.073]}, "LDA": {"a_b_c_A": [5.194, 4.98, 5.029]}, "gap_eV": {"r²SCAN+rVV10": 2.54, "r²SCAN": 2.48, "PBEsol": 2.24, "LDA": 2.32, "HSE06": 4.16}, "last_filled_and_first_empty_levels'_shifts_from_the_polar_phase_eV": {"HSE06": [-0.11, 0.02]}}, "tetragonal (P4₂/nmc)": {"search": "PET-MAD relaxed 51 starts, of which 51 kept this phase, and r²SCAN+rVV10 refined 3.", "r²SCAN+rVV10": {"a_b_c_A": [5.192, 5.069, 5.073], "volume_per_cation_site_A3": 33.38, "by_element": {"Ce": {"coordination": 7.6, "bond_A": 2.291, "bader_charge_e": 2.42}, "Hf": {"coordination": 6.6, "bond_A": 2.142, "bader_charge_e": 2.74}, "O": {"coordination": 3.3, "bond_A": 2.15, "bader_charge_e": -1.36}}, "rms_shift_from_the_pure_phase_A": 0.06, "share_of_Hf_and_Zr_with_eight_bonds_of_those_that_vacancies_allow": 1}, "r²SCAN": {"a_b_c_A": [5.22, 5.081, 5.084]}, "PBEsol": {"a_b_c_A": [5.182, 5.067, 5.07]}, "LDA": {"a_b_c_A": [5.114, 5.025, 5.03]}, "gap_eV": {"r²SCAN+rVV10": 2.73, "r²SCAN": 2.67, "PBEsol": 2.44, "LDA": 2.49, "HSE06": 4.27}, "last_filled_and_first_empty_levels'_shifts_from_the_polar_phase_eV": {"HSE06": [-0.19, 0.05]}}, "non-polar orthorhombic (Pbcn)": {"search": "PET-MAD relaxed 51 starts, of which 51 kept this phase, and r²SCAN+rVV10 refined 2.", "r²SCAN+rVV10": {"a_b_c_A": [5.7, 4.946, 5.216], "volume_per_cation_site_A3": 36.77, "by_element": {"Ce": {"coordination": 5.8, "bond_A": 2.229, "bader_charge_e": 2.44}, "Hf": {"coordination": 5.8, "bond_A": 2.083, "bader_charge_e": 2.74}, "O": {"coordination": 2.9, "bond_A": 2.088, "bader_charge_e": -1.36}}}, "r²SCAN": {"a_b_c_A": [5.739, 4.943, 5.24]}, "PBEsol": {"a_b_c_A": [5.705, 4.945, 5.214]}, "LDA": {"a_b_c_A": [5.606, 4.934, 5.151]}, "gap_eV": {"r²SCAN+rVV10": 2.52, "r²SCAN": 2.5, "PBEsol": 2.26, "LDA": 2.29, "HSE06": 4.22}, "last_filled_and_first_empty_levels'_shifts_from_the_polar_phase_eV": {"HSE06": [-0.33, -0.13]}}}, "r²SCAN+rVV10_structure_of_the_polar_phase": {"cell_A": [[10.503, 0.0, 0.0], [0.0, 10.092, 0.0], [0.0, 0.0, 10.145]], "fractional_positions": {"Ce": "0.0104 0.0008 0.0052; 0.2402 0.5026 0.2539", "Hf": "0.0159 0.0097 0.4996; 0.9819 0.2433 0.2526; 0.9826 0.2426 0.7512; 0.0151 0.5102 0.9976; 0.0140 0.5096 0.5036; 0.9830 0.7387 0.2516; 0.9843 0.7388 0.7456; 0.2374 0.0100 0.2536; 0.2333 0.0097 0.7478; 0.2663 0.2380 0.9948; 0.2665 0.2396 0.5027; 0.2336 0.5083 0.7507; 0.2684 0.7401 0.9999; 0.2671 0.7459 0.5034; 0.5171 0.0077 0.9979; 0.5176 0.0105 0.4999; 0.4857 0.2392 0.2470; 0.4842 0.2416 0.7502; 0.5164 0.5083 0.9982; 0.5165 0.5108 0.4997; 0.4863 0.7459 0.2502; 0.4839 0.7420 0.7500; 0.7339 0.0103 0.2495; 0.7331 0.0089 0.7485; 0.7638 0.2453 0.0001; 0.7662 0.2426 0.5002; 0.7326 0.5098 0.2502; 0.7325 0.5085 0.7475; 0.7646 0.7374 0.9974; 0.7657 0.7435 0.4999", "O": "0.1366 0.1467 0.1286; 0.1172 0.1477 0.3761; 0.1319 0.1453 0.6243; 0.1219 0.1500 0.8703; 0.0600 0.4089 0.1772; 0.1773 0.4083 0.4467; 0.0626 0.4139 0.6872; 0.1852 0.4123 0.9347; 0.1263 0.6536 0.1207; 0.1145 0.6487 0.3805; 0.1340 0.6449 0.6254; 0.1171 0.6434 0.8724; 0.0713 0.9107 0.2008; 0.1877 0.9165 0.4393; 0.0653 0.9108 0.6822; 0.1897 0.9064 0.9253; 0.3850 0.1001 0.1234; 0.3696 0.1092 0.3751; 0.3838 0.1065 0.6239; 0.3681 0.1029 0.8727; 0.3205 0.3286 0.1718; 0.4259 0.3490 0.4209; 0.3156 0.3385 0.6819; 0.4336 0.3397 0.9280; 0.3914 0.6133 0.1211; 0.3732 0.6162 0.3809; 0.3831 0.6056 0.6266; 0.3669 0.6047 0.8746; 0.3173 0.8404 0.1812; 0.4338 0.8463 0.4290; 0.3180 0.8406 0.6811; 0.4365 0.8386 0.9299; 0.6321 0.1454 0.1243; 0.6174 0.1465 0.3751; 0.6338 0.1457 0.6249; 0.6145 0.1442 0.8748; 0.5646 0.4112 0.1784; 0.6812 0.4107 0.4304; 0.5651 0.4099 0.6781; 0.6820 0.4108 0.9274; 0.6353 0.6454 0.1254; 0.6176 0.6467 0.3752; 0.6327 0.6456 0.6247; 0.6165 0.6443 0.8742; 0.5703 0.9109 0.1788; 0.6838 0.9111 0.4279; 0.5663 0.9107 0.6789; 0.6863 0.9099 0.9288; 0.8764 0.1145 0.1307; 0.8667 0.1059 0.3766; 0.8836 0.1063 0.6247; 0.8589 0.1132 0.8711; 0.8134 0.3429 0.1813; 0.9313 0.3421 0.4300; 0.8160 0.3416 0.6782; 0.9333 0.3390 0.9321; 0.8809 0.6055 0.1240; 0.8656 0.6070 0.3743; 0.8810 0.6061 0.6237; 0.8655 0.5996 0.8726; 0.8243 0.8479 0.1709; 0.9328 0.8403 0.4320; 0.8160 0.8405 0.6787; 0.9313 0.8262 0.9225"}}, "run_times": ["one phase's search with PET-MAD, and its r²SCAN+rVV10 relaxations in our DFT code, 20 runs (96 atoms): 197 to 519 s each on 4 vCPUs (AMD EPYC).", "tighter r²SCAN+rVV10 relaxations of the phases in our DFT code, 15 runs (96 atoms): 58 to 123 s each on 8 vCPUs (AMD EPYC).", "r²SCAN+rVV10 single points in our DFT code, with a search for lower electronic states and Bader charges (96 atoms): 1,455 s on 8 vCPUs (AMD EPYC).", "the phases, bands and saddle relaxed again in r²SCAN, in our DFT code, with steps from PET-MAD (96 atoms): 2,716 s on 4 vCPUs (AMD EPYC).", "tighter r²SCAN relaxations of the phases in our DFT code (96 atoms): 345 s on 8 vCPUs (AMD EPYC).", "r²SCAN single points in our DFT code, with a search for lower electronic states (96 atoms): 754 s on 8 vCPUs (AMD EPYC).", "the phases, bands and saddle relaxed again in PBEsol, in our DFT code, with steps from PET-MAD (96 atoms): 1,742 s on 4 vCPUs (AMD EPYC).", "tighter PBEsol relaxations of the phases in our DFT code (96 atoms): 603 s on 8 vCPUs (Intel Xeon).", "PBEsol single points in our DFT code, with a search for lower electronic states (96 atoms): 471 s on 8 vCPUs (AMD EPYC).", "the phases, bands and saddle relaxed again in LDA, in our DFT code, with steps from PET-MAD (96 atoms): 3,152 s on 4 vCPUs (AMD EPYC).", "tighter LDA relaxations of the phases in our DFT code (96 atoms): 520 s on 8 vCPUs (Intel Xeon).", "LDA single points in our DFT code, with a search for lower electronic states (96 atoms): 417 s on 8 vCPUs (AMD EPYC).", "HSE06 single points in our DFT code, with a search for lower electronic states, 2 runs (96 atoms): 123 to 126 s each on one H100.", "r²SCAN+rVV10 single points in our DFT code, with a search for lower electronic states, 2 runs (96 atoms): 247 to 272 s each on 8 vCPUs (AMD EPYC).", "r²SCAN+rVV10 single points in our DFT code, with a search for lower electronic states (96 atoms): 323 s on 16 vCPUs (Intel Xeon)."]}